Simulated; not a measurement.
{"formula": "PtGe3P2", "space_group": "P1", "property": "orbital make-up of the electronic states", "method": {"name": "r²SCAN, with Löwdin's projections of the states", "program": "our DFT code", "known_error": "In our tests on 61 crystals, our DFT code and VASP agreed within 0.05 eV on a centre and 1 point on a share nine times in ten, but another choice of orbitals often changes a share by 10 to 60% of itself, and typically moves a centre by 0.1 eV, or by 0.3 for an early metal's d and 0.7 for a metal's p."}, "notes": ["Our DFT code projects the states on free atoms' orbitals, made orthogonal by Löwdin's method, and our own script averages over energy, so counts and shares are approximate.", "A shell's centre is the mean energy of the middle 80% of its filled states, over all its element's atoms, and its marks are the means around their 10% and 90% points. Its count includes its share of the bonds, so a formally empty shell has one too.", "Energies are from the valence-band top, and states are counted down to −12 eV, or −17 for Ge 4s, Ge 4p and P 3p. A shell may have gaps between its marks, so its centre is a mean and needn't be a level. Weight in a distant band can pull a mark far out, and the centre too.", "The shares of the highest filled and the lowest empty state are means over any states that are degenerate with them. Those within 0.3 eV can differ, since a flatter band nearby can outweigh that state.", "The rest of the states lies in shells that aren't named, such as most elements' outer s, or in no orbital, as between the atoms. Most metals' empty p shells aren't projected on, so their neighbours' counts and shares take in part of that weight.", "These states are calculated without spin–orbit coupling, which would split Pt 5d."], "caution": "The crystal's structure or ground state is in some doubt; see the notes after the results.", "structure": {"cell": {"a": 5.017, "b": 5.652, "c": 8.308, "alpha": 91.63, "beta": 93.28, "gamma": 108.49}, "sites": [["Pt", "1a", 0, 0, 0], ["Pt", "1a", 0.1477, 0.2831, 0.4434], ["Ge", "1a", 0.2032, 0.7261, 0.8415], ["Ge", "1a", 0.3245, 0.0293, 0.2495], ["Ge", "1a", 0.5024, 0.2961, 0.6769], ["Ge", "1a", 0.7044, 0.6121, 0.1135], ["Ge", "1a", 0.8173, 0.8826, 0.5189], ["Ge", "1a", 0.8197, 0.2447, 0.1978], ["P", "1a", 0.3332, 0.3879, 0.9247], ["P", "1a", 0.4353, 0.6684, 0.3334], ["P", "1a", 0.6516, 0.968, 0.7687], ["P", "1a", 0.9486, 0.5424, 0.6035]], "relaxed_in": "r²SCAN", "starting_structure": "a calculated one from the Alexandria database"}, "values": {"filled_shells": {"Pt 5d": {"electrons_per_atom": 8.8, "centre_eV": -4.3, "lower_mark_eV": -6.4, "upper_mark_eV": -2.4}, "Ge 4s": {"electrons_per_atom": 1.4, "centre_eV": -8.85, "lower_mark_eV": -12.9, "upper_mark_eV": -3.4}, "Ge 4p": {"electrons_per_atom": 2.6, "centre_eV": -4.08, "lower_mark_eV": null, "upper_mark_eV": -1.0}, "P 3p": {"electrons_per_atom": 3.5, "centre_eV": -4.13, "lower_mark_eV": -8.6, "upper_mark_eV": -1.3}}, "shares_within_0.3_eV_of_the_valence_band_top_percent": {"Ge 4p": 51, "P 3p": 29, "Ge 4s": 7, "Pt 5d": 5, "the rest": 8}, "shares_within_0.3_eV_of_the_conduction_band_bottom_percent": {"Pt 5d": 30, "Ge 4s": 26, "Ge 4p": 19, "P 3p": 11, "the rest": 14}, "shares_of_the_highest_filled_state_percent": {"Ge 4p": 51, "P 3p": 31, "Ge 4s": 7, "Pt 5d": 3, "the rest": 8}, "shares_of_the_lowest_empty_state_percent": {"Pt 5d": 34, "Ge 4s": 26, "Ge 4p": 15, "P 3p": 10, "the rest": 14}}, "ground_state": {"method": "r²SCAN", "program": "our DFT code", "energy_above_hull_meV_per_atom": 81, "magnetic_order": "none"}, "notes_on_the_results": {"notes": ["Part of Ge 4p lies far down, among the s bands, which pull its lower mark down to −10.4 eV, so that isn't given as a value.", "The remaining notes are on the crystal's structure and ground state.", "In r²SCAN, a gap as narrow as this crystal's is often half the real one, or less."]}, "run_times": {"this_property": ["Our DFT code, r²SCAN single point with density of states (12 atoms, 144 k-points, 924-point k-mesh for the density of states): 89 s on 16 vCPUs (AMD EPYC)."]}}